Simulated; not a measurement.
{"formula": "ScPO4", "space_group": "I4_1/amd", "property": "the electronic and static permittivities, Born charges and optical vibrations at Γ", "method": {"name": "the dielectric response, starting from the crystal as relaxed in PBE+D3", "program": "our DFT code", "run_in": "PBE+D3", "as_run": ["Our DFT code calculated the response to a field and the vibrations at Γ by perturbation theory in PBE+D3, for the relaxed crystal."], "by_quantity": ["birefringence: PBE+D3, of the electrons alone, at long wavelengths; in size", "refractive index: PBE+D3, of the electrons alone, at long wavelengths"], "in_general": "Perturbation theory gives the electronic permittivity and, except in most magnets, the Born charges. Where it can't take the ground state's functional, another stands in. Harmonic vibrations give the ions' part. Against measurements, r²SCAN's electronic permittivity was typically 5% off (HSE06's 2%), at worst 31% high or 66% low, and the top frequency 3%. Across 120 crystals, r²SCAN's static permittivity was typically 4% off below 20, and 21% above. Our DFT code gives the electrons' response and force constants. A repeat uses VASP. Our own scripts take slopes where runs give only forces or Berry phases, impose symmetry and sum rules, find the modes, and apply Gonze and Lee's formulas."}, "notes": ["Our DFT code calculated the response to a field and the vibrations at Γ by perturbation theory in PBE+D3, for the relaxed crystal."], "structure": {"origin_choice": 2, "cell": {"a": 6.604, "c": 5.811}, "sites": [["Sc", "4a", 0, 0.75, 0.125], ["P", "4b", 0, 0.25, 0.375], ["O", "16h", 0, 0.0692, 0.2054]], "relaxed_in": "PBE+D3", "starting_structure": "a measured one from the Crystallography Open Database"}, "values": {"electronic_permittivity": 3.81, "static_permittivity": 11.9, "refractive_index": 1.952, "birefringence": 0.141, "lowest_optical_vibration_at_Γ_in_cm⁻¹": 114, "highest_vibration_at_Γ_without_the_longitudinal_shift_in_cm⁻¹": 1050, "highest_vibration_at_Γ_with_the_longitudinal_shift_in_cm⁻¹": 1168}, "notes_on_the_results": {"notes": ["Electronic permittivity ε∞, with the ions held: 3.62 in the plane of a and b and 4.18 along c, with a mean of 3.81. Well below the gap and above the vibrations, the mean gives a refractive index of 1.952, and the birefringence is 0.141, with the higher index for a field along c.", "Born charges in e, as means over directions: Sc +4.04, P +3.91 (principal values +3.46, +3.46 and +4.79), O −1.99 (principal values −3.05, −1.88 and −1.03).", "Static permittivity, with the ions free and the cell held: 10.9 in the plane of a and b and 13.8 along c, with a mean of 11.9. Of the 8.07 that the ions add to the mean, 3.80 comes from the vibration at 264 cm⁻¹ (kinetic energy 64% Sc and 30% O), 2.82 from that at 314 cm⁻¹ (59% Sc and 40% O) and 0.68 from that at 957 cm⁻¹ (59% O and 41% P). The polar vibrations' mean frequency, weighted by what each adds and taken over inverse squares, is 304 cm⁻¹.", "Optical vibrations at Γ, without the longitudinal shift, run from 114 to 1050 cm⁻¹, and number 33. The lowest one's kinetic energy is 100% O, and the highest one's 63% O and 37% P. With the field that a long polar wave brings, the highest frequency in any direction is 1168 cm⁻¹, and that vibration's kinetic energy is 53% O and 46% P."]}, "run_times": {"this_calculation": ["Our DFT code, PBE+D3 DFPT Γ-point phonons, permittivity and Born charges with their ground state (12 atoms, 72 k-points): 51 s on 4 vCPUs (AMD EPYC)."]}}